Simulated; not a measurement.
{"formula": "NbMnAl2", "space_group": "P4/mmm", "property": "orbital make-up of the electronic states", "method": {"name": "r²SCAN, with Löwdin's projections of the states", "program": "our DFT code", "known_error": "In our tests on 61 crystals, our DFT code and VASP agreed within 0.05 eV on a centre and 1 point on a share nine times in ten, but another choice of orbitals often changes a share by 10 to 60% of itself, and typically moves a centre by 0.1 eV, or by 0.3 for an early metal's d and 0.7 for a metal's p."}, "notes": ["Our DFT code projects the states on free atoms' orbitals, made orthogonal by Löwdin's method, and our own script averages over energy, so counts and shares are approximate.", "A shell's centre is the mean energy of the middle 80% of its filled states, over all its element's atoms, and its marks are the means around their 10% and 90% points. Its count includes its share of the bonds, so a formally empty shell has one too.", "Energies are from the Fermi level, and states are counted down to −12 eV, or −17 for Nb 4d and Al 3p. A shell may have gaps between its marks, so its centre is a mean and needn't be a level. Weight in a distant band can pull a mark far out, and the centre too.", "Densities of states are of both spins, and are converged to about 5%, except beside narrow peaks and in dips. Those at the Fermi level are averaged over about 0.1 eV, so beside a steep edge they take in its tail.", "The rest of the states lies in shells that aren't named, such as most elements' outer s, or in no orbital, as between the atoms. Most metals' empty p shells aren't projected on, so their neighbours' counts and shares take in part of that weight.", "The remaining notes are on the crystal's structure and ground state.", "r²SCAN can give a metal moments that are too large, or that the real one lacks, and can choose the wrong order."], "structure": {"cell": {"a": 2.782, "c": 7.911}, "sites": [["Nb", "1a", 0, 0, 0], ["Mn", "1b", 0, 0, 0.5], ["Al", "2h", 0.5, 0.5, 0.2695]], "relaxed_in": "r²SCAN", "starting_structure": "a calculated one from the Alexandria database"}, "values": {"filled_shells": {"Nb 4d": {"electrons_per_atom": 4.4, "centre_eV": -2.2, "lower_mark_eV": -4.9, "upper_mark_eV": -0.5}, "Mn 3d": {"electrons_per_atom": 5.8, "centre_eV": -2.29, "lower_mark_eV": -4.1, "upper_mark_eV": -0.6}, "Al 3p": {"electrons_per_atom": 2.3, "centre_eV": -3.47, "lower_mark_eV": -7.1, "upper_mark_eV": -0.9}}, "states_at_the_fermi_level_per_eV_per_atom": 0.44, "mean_states_per_eV_per_atom_in_ranges_from_the_fermi_level": {"−1.5 to 0 eV": 0.66, "−0.3 to 0 eV": 0.56, "0 to 0.3 eV": 0.4, "0 to 1.5 eV": 0.46}, "shares_at_the_fermi_level_percent": {"Nb 4d": 41, "Mn 3d": 33, "Al 3p": 16, "the rest": 10}, "states_at_the_fermi_level_per_eV_per_atom_of_its_element": {"Nb 4d": 0.73, "Mn 3d": 0.57, "Al 3p": 0.14}}, "ground_state": {"method": "r²SCAN", "program": "our DFT code", "energy_above_hull_meV_per_atom": 32, "magnetic_order": "ferromagnetic"}, "notes_on_the_results": {"notes": ["Within 1.5 eV of the Fermi level the density of states, per eV and atom and averaged over about 0.1 eV, is highest (0.88) at the lower end of that range. Within 1.5 eV of the Fermi level it is lowest (0.30) at +0.50 eV."]}, "run_times": {"this_property": ["Our DFT code, r²SCAN single point with density of states (4 atoms, 845 k-points, 5,184-point k-mesh for the density of states, spin-polarised): 13 s on 16 vCPUs (AMD EPYC)."]}}